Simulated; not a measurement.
{"formula": "Nb4O5", "space_group": "P4_2/nmc", "property": "band gap and magnetic moments under pressure", "method": {"name": "r²SCAN, from cells of slightly less and more volume with the shape and atoms relaxed, at 0 K", "program": "dft", "known_error": "In our tests of r²SCAN on nine mostly stiff crystals without moments, the gap's dE/d ln V was on average 1.0 eV from the measured one and its dE/dP 7 meV per GPa, though a soft crystal's error per GPa can be many times that, and those tests say nothing of a magnet's slopes."}, "notes": ["The remaining notes are on the crystal's structure and ground state.", "r²SCAN can choose the wrong magnetic order, or give one to a crystal that really has none."], "caution": "Some of these results are doubtful; see the notes after them.", "structure": {"origin_choice": 2, "cell": {"a": 6.657, "c": 4.818}, "sites": [["Nb", "8g", 0.25, 0.046, 0.0456], ["O", "2a", 0.75, 0.25, 0.75], ["O", "8f", 0.5365, 0.4635, 0.25]], "relaxed_in": "r²SCAN", "starting_structure": "a measured one from the Crystallography Open Database"}, "values": {"gap_slope_with_pressure_meV_per_GPa": -6.6, "gap_slope_with_log_volume_eV": 1.64, "least_direct_gap_slope_with_log_volume_eV": 0.01, "log_moment_slope_with_log_volume": 0.96, "hydrostatic_bulk_modulus_GPa": 247}, "ground_state": {"method": "r²SCAN", "program": "dft", "energy_above_hull_meV_per_atom": 14, "band_gap_eV": 0.3, "magnetic_order": "antiferromagnetic"}, "notes_on_the_results": {"notes": ["With 1% less and more volume (steps of 0.01 in ln V), and the shape and atoms relaxed, in the same magnetic order, the pressure changes by +2.52 and −2.42 GPa, which is a bulk modulus of 247 GPa. Each 1% of volume changes a by 0.34% and c by 0.32%.", "The r²SCAN gap changes by −16 meV when squeezed and by +16 meV when stretched, so dE/d ln V is 1.64 eV and dE/dP is −6.6 meV per GPa.", "The least direct gap changes by 0 meV when squeezed and by 0 meV when stretched, so its dE/d ln V is 0.01 eV and its dE/dP is −0.1 meV per GPa.", "The integral of the spin density's size, which is 0.16 μB per atom, changes by −0.91% when squeezed and by +1.00% when stretched, so d ln m/d ln V is 0.96.", "A slope of under 1 eV in the volume is within the method's error, so even its sign is unsure.", "The remaining notes are on the crystal's structure and ground state.", "In r²SCAN, a gap as narrow as this crystal's is often half the real one, or less."]}, "run_times": {"this_property": ["r²SCAN relaxation in a fixed cell, 6 runs (36 atoms, 90 k-points, spin-polarised): from 24 s (1 step) to 71 s (5 steps) on 16 vCPUs (AMD EPYC), summing to 5.4 min.", "r²SCAN single point with band energies, 3 runs (36 atoms, 90 k-points, bands at 62 k-points, spin-polarised): 33 to 39 s each on 16 vCPUs (AMD EPYC), summing to 1.8 min.", "Together these used 1.9 vCPU-hours."]}}